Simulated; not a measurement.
{"formula": "CsMg3ZnAs3", "space_group": "Pmm2", "property": "relaxed structure and formation energy", "method": {"name": "r²SCAN+rVV10", "program": "dft"}, "notes": ["A learned potential took the relaxation's first steps, and DFT finished it. No distortion of lower symmetry was looked for, except any that an order of spins or orbitals brings, so the crystal may be unstable against one.", "The hull is built from a list of measured and predicted phases of these elements, in the same method. Most of those were relaxed by a learned potential and then loosely by DFT, which in a few left the potential's cell as it was.", "A label such as Mg1 counts that element's sites, in the structure's order.", "The formation energy is relative to bcc Cs, hcp Mg, hcp Zn and grey As.", "Our list of phases has no other structure of this formula, so none was compared.", "The gap in r²SCAN+rVV10 is typically 20 to 30% too narrow, by our tests."], "structure": {"cell": {"a": 4.307, "b": 4.444, "c": 10.658}, "sites": [["Cs", "1a", 0, 0, 0], ["Mg", "1b", 0, 0.5, 0.3499], ["Mg", "1c", 0.5, 0, 0.341], ["Mg", "1c", 0.5, 0, 0.6544], ["Zn", "1b", 0, 0.5, 0.6621], ["As", "1a", 0, 0, 0.5022], ["As", "1d", 0.5, 0.5, 0.2159], ["As", "1d", 0.5, 0.5, 0.7822]], "relaxed_in": "r²SCAN+rVV10", "before_relaxation": {"source": "a calculated one from the Open Quantum Materials Database", "space_group": "Pmm2", "cell": {"a": 4.358, "b": 4.491, "c": 10.872}, "sites": [["Cs", "1a", 0, 0, 0], ["Mg", "1b", 0, 0.5, 0.3487], ["Mg", "1c", 0.5, 0, 0.341], ["Mg", "1c", 0.5, 0, 0.6521], ["Zn", "1b", 0, 0.5, 0.6586], ["As", "1a", 0, 0, 0.5007], ["As", "1d", 0.5, 0.5, 0.2157], ["As", "1d", 0.5, 0.5, 0.7796]]}}, "values": {"formation_energy_eV_per_atom": -0.722, "energy_above_hull_meV_per_atom": 6, "cohesive_energy_eV_per_atom": 2.86, "band_gap_eV": 1.43, "gap_is_direct": false, "least_direct_gap_eV": 1.51, "density_g_per_cm3": 4.04, "volume_Å3_per_atom": 25.5, "magnetic_order": "none", "dimensions_of_bonding": 3, "is_polar": true, "nearest_neighbours_Å": {"Zn–As": 2.51, "Mg–As": 2.58, "Cs–As": 3.86}, "neighbours": {"Cs": "8 As (4 at 3.86 and 4 at 3.87 Å) [CsAs₈ cube]", "Mg1 and Mg2": "4 As at 2.58 to 2.76 Å [MgAs₄ tetrahedron, angles 103 to 118°]", "Mg3": "4 As (2 at 2.61 and 2 at 2.70 Å) and 4 Zn at 3.10 Å [MgAs₄ tetrahedron, angles 106 to 117°]", "Zn": "4 As (2 at 2.51 and 2 at 2.80 Å) and 4 Mg at 3.10 Å [ZnAs₄ tetrahedron, uneven bonds, angles 105 to 119°]", "As1": "6 Mg (2 at 2.70, 2 at 2.75 and 2 at 2.76 Å) and 2 Zn at 2.80 Å", "As2": "4 Mg (2 at 2.58 and 2 at 2.59 Å) and 4 Cs at 3.86 Å", "As3": "2 Zn at 2.51 Å, 2 Mg at 2.61 Å and 4 Cs at 3.87 Å"}, "shortest_distances_of_other_pairs_Å": {"Mg–Mg": 3.1}, "lowest_mixture_of_other_formulas": [{"formula": "CsMg4As3", "space_group": "P4/mmm", "share_of_atoms": 0.5, "formation_energy_eV_per_atom": -0.825, "structure_is_by_analogy": true}, {"formula": "CsMg2Zn2As3", "space_group": "Pmmm", "share_of_atoms": 0.5, "formation_energy_eV_per_atom": -0.632, "structure_is_from": "OQMD"}], "energy_above_that_mixture_meV_per_atom": 6}, "notes_on_the_results": {"notes": ["Through its 4 As, Mg1 shares edges with 4 Mg and 1 Zn, and corners with 8 Mg (Mg–As–Mg 108 to 113°) and 2 Zn. Through its 4 As, Mg2 shares edges with 5 Mg, and corners with 6 Mg (Mg–As–Mg 103 to 178°) and 4 Zn. Through its 4 As, Mg3 shares edges with 1 Mg and 4 Zn, and corners with 10 Mg (Mg–As–Mg 106 to 178°). Through its 4 As, Zn shares edges with 5 Mg, and corners with 6 Mg and 4 Zn (Zn–As–Zn 105 to 119°). That count leaves out Cs.", "The relaxed crystal is itself among the listed phases, one from OQMD.", "No moments survive from a start with parallel spins.", "The band gap is indirect, from Γ to the zone-boundary point k = (0.5, 0.5, 0). The least direct gap lies at Γ. Here k is in the reciprocal axes of the conventional cell."], "on_the_method": {"known_error": "On compounds with a large volume per atom in our tests, it missed measured formation enthalpies by 0.06 eV per atom and volumes by 1.7% on average. Its competing phases and elements may have used any of our builds. Put on one zero, their energies agreed within 0.13 meV per atom in nine of ten, but about one magnetic run in fifty ended in another state."}}, "run_times": {"relaxation_and_ground_state": ["The learned potential PET-MAD, first guess at the structure, which DFT may not use (8 atoms): 12 s on 4 vCPUs (Intel Xeon).", "r²SCAN+rVV10 single point, 2 runs (8 atoms): 15 s (48 k-points, spin-polarised) and 17 s (196 k-points) on 4 vCPUs (Intel Xeon).", "r²SCAN+rVV10 relaxation (8 atoms, 48 k-points, 5 steps): 16 s on 4 vCPUs (AMD EPYC).", "r²SCAN+rVV10 single point with band energies (8 atoms, 60 k-points, bands at 86 k-points): 9 s on 16 vCPUs (AMD EPYC).", "r²SCAN+rVV10 single point with band energies (8 atoms, 60 k-points, bands at 8 k-points): 8 s on 4 vCPUs (Intel Xeon).", "Together these used 6.9 vCPU-minutes."]}}